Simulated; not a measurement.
{"formula": "BaMgZn", "space_group": "P-62m", "property": "plasma frequency and Fermi velocity", "method": {"name": "r²SCAN", "program": "The DFT code and BoltzTraP2 26.3.1", "known_error": "In our tests on 28 metals, its plasma frequencies missed the measured ones by 13% in the median and were mostly too high, most of all in the magnets Fe and FeSn, at 1.7 and 2.6 times the measured."}, "notes": ["BoltzTraP2 interpolated the bands from 231 irreducible k-points. The sums over the Fermi surface are at 300 K, without spin–orbit coupling. The plasma frequency is Drude's, unscreened. All electrons are taken to have one mean free path λ, which isn't calculated. Correlations that make electrons heavier are left out.", "These are the figures of the magnetic order that is given, and can change much with that order."], "caution": "The crystal's structure or ground state is in some doubt; see the notes after the results.", "structure": {"cell": {"a": 8.365, "c": 4.6}, "sites": [["Ba", "3f", 0.4197, 0, 0], ["Mg", "3g", 0.7801, 0, 0.5], ["Zn", "1a", 0, 0, 0], ["Zn", "2d", "1/3", "2/3", 0.5]], "relaxed_in": "r²SCAN", "starting_structure": "a calculated one from the Alexandria database"}, "values": {"plasma_frequency_eV": 3.11, "rms_fermi_velocity_1e5_m_per_s": 3.94, "resistivity_times_mean_free_path_1e-16_ohm_m2": 22.0, "lowest_plasma_frequency_eV": 2.79, "highest_plasma_frequency_eV": 3.67, "resistivity_times_mean_free_path_along_best_axis_1e-16_ohm_m2": 15.2, "resistivity_times_mean_free_path_along_worst_axis_1e-16_ohm_m2": 28.3}, "ground_state": {"method": "r²SCAN", "program": "dft", "energy_above_hull_meV_per_atom": 42, "magnetic_order": "antiferromagnetic"}, "notes_on_the_results": {"notes": ["The plasma frequency is 2.79 eV in the ab plane and 3.67 along c, with a root mean square of 3.11. On their own k-mesh, these sums have 0.74 states per eV and atom at the Fermi level.", "The resistivity times λ is 28.3 × 10⁻¹⁶ Ω m² in the ab plane and 15.2 along c, with a harmonic mean of 22.0.", "The remaining notes are on the crystal's structure and ground state.", "Another structure of this formula, one from Alexandria in space group C2/m, lies 11 meV per atom below the crystal.", "Only some starts reach its moments, and DFT often gives such a metal moments that the real one lacks, so this one's may not be real."]}, "run_times": {"this_property": ["r²SCAN single point with band energies, 5 runs (9 atoms, 396 k-points, spin-polarised): from 35 s (bands at 48 k-points) to 95 s (bands at 320 k-points) on 16 vCPUs (Intel Xeon), summing to 4.9 min.", "BoltzTraP2, band interpolation and Boltzmann transport, 3 runs (9 atoms, 12 bands): from 4 s (48 irreducible k-points) to 7 s (96 irreducible k-points) on 4 vCPUs (AMD EPYC), summing to 16 s.", "Together these used 79 vCPU-minutes."]}}